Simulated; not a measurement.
{"formula": "C8H4Cl12CuN6", "space_group": "P-1", "property": "orbital make-up of the electronic states", "method": {"name": "r²SCAN+rVV10, with Löwdin's projections of the states", "program": "our DFT code", "known_error": "In our tests on 61 crystals, our DFT code and VASP agreed within 0.05 eV on a centre and 1 point on a share nine times in ten, but another choice of orbitals often changes a share by 10 to 60% of itself, and typically moves a centre by 0.1 eV, or by 0.3 for an early metal's d and 0.7 for a metal's p."}, "notes": ["Our DFT code projects the states on free atoms' orbitals, made orthogonal by Löwdin's method, and our own script averages over energy, so counts and shares are approximate.", "A shell's centre is the mean energy of the middle 80% of its filled states, over all its element's atoms, and its marks are the means around their 10% and 90% points. Its count includes its share of the bonds, so a formally empty shell has one too.", "What a shell has below the lowest energy that is counted, as in the 2s bands of N, O and F, is left out, so its count can be short.", "Energies are from the valence-band top, and states are counted down to −12 eV. A shell may have gaps between its marks, so its centre is a mean and needn't be a level. Weight in a distant band can pull a mark far out, and the centre too.", "The shares of the highest filled and the lowest empty state are means over any states that are degenerate with them. Those within 0.3 eV can differ, since a flatter band nearby can outweigh that state.", "The rest of the states lies in shells that aren't named, such as most elements' outer s, or in no orbital, as between the atoms. Most metals' empty p shells aren't projected on, so their neighbours' counts and shares take in part of that weight.", "The remaining notes are on the crystal's structure and ground state.", "Without a U, the gap in r²SCAN+rVV10 of a compound with moments on an open d shell can be several times too narrow.", "r²SCAN+rVV10 can choose the wrong magnetic order, or give one to a crystal that really has none."], "caution": "The crystal's structure or ground state is in some doubt; see the notes after the results.", "structure": {"cell": {"a": 5.884, "b": 8.946, "c": 10.676, "alpha": 98.54, "beta": 99.18, "gamma": 103.54}, "sites": [["Cu", "1a", 0, 0, 0], ["C", "2i", 0.1482, 0.7469, 0.6576], ["C", "2i", 0.17, 0.8743, 0.7777], ["C", "2i", 0.3979, 0.1205, 0.8825], ["C", "2i", 0.4095, 0.7383, 0.1369], ["N", "2i", 0.0217, 0.8505, 0.8551], ["N", "2i", 0.3038, 0.1322, 0.9846], ["N", "2i", 0.3425, 0.0021, 0.7828], ["H", "2i", 0.0935, 0.2582, 0.1689], ["H", "2i", 0.3833, 0.2331, 0.0501], ["Cl", "2i", 0.028, 0.8154, 0.5206], ["Cl", "2i", 0.0456, 0.4365, 0.3362], ["Cl", "2i", 0.1776, 0.7992, 0.1997], ["Cl", "2i", 0.2821, 0.5985, -0.0088], ["Cl", "2i", 0.4337, 0.7187, 0.6451], ["Cl", "2i", 0.441, 0.352, 0.7486]], "relaxed_in": "r²SCAN+rVV10", "starting_structure": "a measured one from the Crystallography Open Database"}, "values": {"filled_shells": {"Cu 3d": {"electrons_per_atom": 9.3, "centre_eV": -2.71, "lower_mark_eV": -5.1, "upper_mark_eV": -1.2}, "C 2p": {"electrons_per_atom": 1.9, "centre_eV": -6.84, "lower_mark_eV": -9.0, "upper_mark_eV": -3.4}, "N 2p": {"electrons_per_atom": 3.8, "centre_eV": -4.78, "lower_mark_eV": -9.3, "upper_mark_eV": -1.3}, "H 1s": {"electrons_per_atom": 0.5, "centre_eV": -8.37, "lower_mark_eV": -9.9, "upper_mark_eV": -3.8}, "Cl 3p": {"electrons_per_atom": 5.0, "centre_eV": -3.85, "lower_mark_eV": -7.5, "upper_mark_eV": -2.4}}, "shares_within_0.3_eV_of_the_valence_band_top_percent": {"N 2p": 40, "Cu 3d": 33, "Cl 3p": 5, "C 2p": 4, "H 1s": 1, "the rest": 17}, "shares_within_0.3_eV_of_the_conduction_band_bottom_percent": {"Cu 3d": 50, "N 2p": 25, "C 2p": 5, "Cl 3p": 4, "the rest": 16}, "shares_of_the_highest_filled_state_percent": {"N 2p": 40, "Cu 3d": 33, "Cl 3p": 5, "C 2p": 4, "H 1s": 1, "the rest": 16}, "shares_of_the_lowest_empty_state_percent": {"Cu 3d": 50, "N 2p": 24, "Cl 3p": 4, "C 2p": 4, "H 1s": 1, "the rest": 17}, "other_spins_edge_below_the_valence_band_top_eV": 0.67, "other_spins_edge_above_the_conduction_band_bottom_eV": 0.67, "top_and_bottom_have_opposite_spins": true}, "ground_state": {"method": "r²SCAN+rVV10", "program": "our DFT code", "energy_above_hull_meV_per_atom": 197, "magnetic_order": "ferromagnetic", "kind_of_order_is_decided_in_this_method": false}, "notes_on_the_results": {"notes": ["The remaining notes are on the crystal's structure and ground state.", "The magnetic order is undecided, since the lowest states are too close to rank with confidence."]}, "run_times": {"this_property": ["Our DFT code, r²SCAN+rVV10 single point with density of states (31 atoms, 45 k-points, 420-point k-mesh for the density of states, spin-polarised): 3.3 min on 16 vCPUs (AMD EPYC)."]}}